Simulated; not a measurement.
{"formula": "SrAuO2", "space_group": "Pmma", "property": "orbital make-up of the electronic states", "method": {"name": "r²SCAN, with Löwdin's projections of the states", "program": "our DFT code", "known_error": "In our tests on 61 crystals, our DFT code and VASP agreed within 0.05 eV on a centre and 1 point on a share nine times in ten, but another choice of orbitals often changes a share by 10 to 60% of itself, and typically moves a centre by 0.1 eV, or by 0.3 for an early metal's d and 0.7 for a metal's p."}, "notes": ["Our DFT code projects the states on free atoms' orbitals, made orthogonal by Löwdin's method, and our own script averages over energy, so counts and shares are approximate.", "A shell's centre is the mean energy of the middle 80% of its filled states, over all its element's atoms, and its marks are the means around their 10% and 90% points. Its count includes its share of the bonds, so a formally empty shell has one too.", "What a shell has below the lowest energy that is counted, as in the 2s bands of N, O and F, is left out, so its count can be short.", "Energies are from the Fermi level, and states are counted down to −12 eV. A shell may have gaps between its marks, so its centre is a mean and needn't be a level. Weight in a distant band can pull a mark far out, and the centre too.", "Densities of states are of both spins, and are converged to about 5%, except beside narrow peaks and in dips. Those at the Fermi level are averaged over about 0.1 eV, so beside a steep edge they take in its tail.", "The rest of the states lies in shells that aren't named, such as most elements' outer s, or in no orbital, as between the atoms. Most metals' empty p shells aren't projected on, so their neighbours' counts and shares take in part of that weight.", "The empty d shell of Sr is projected on for the shares, and not for the counts.", "The d shell of Sr is wide enough to take in part of the neighbours' states, so its weight at the Fermi level can be too high.", "These states are calculated without spin–orbit coupling, which would split Au 5d."], "caution": "The crystal's structure or ground state is in some doubt; see the notes after the results.", "values": {"filled_shells": {"Au 5d": {"electrons_per_atom": 9.2, "centre_eV": -4.35, "lower_mark_eV": -6.3, "upper_mark_eV": -2.0}, "O 2p": {"electrons_per_atom": 5.1, "centre_eV": -3.7, "lower_mark_eV": -6.4, "upper_mark_eV": -1.8}}, "states_at_the_fermi_level_per_eV_per_atom": 0.12, "mean_states_per_eV_per_atom_in_ranges_from_the_fermi_level": {"−1.5 to 0 eV": 0.19, "−0.3 to 0 eV": 0.12, "0 to 0.3 eV": 0.13, "0 to 1.5 eV": 0.16}, "shares_at_the_fermi_level_percent": {"O 2p": 49, "Au 5d": 39, "Sr 4d": 2, "the rest": 11}, "states_at_the_fermi_level_per_eV_per_atom_of_its_element": {"Sr 4d": 0.011, "Au 5d": 0.19, "O 2p": 0.12}}, "structure": {"cell": {"a": 7.323, "b": 4.629, "c": 3.66}, "sites": [["Sr", "2e", 0.25, 0, 0.492], ["Au", "2b", 0, 0.5, 0], ["O", "2a", 0, 0, 0], ["O", "2f", 0.25, 0.5, 0.7503]], "relaxed_in": "r²SCAN", "starting_structure": "a calculated one from the Alexandria database"}, "ground_state": {"method": "r²SCAN", "program": "our DFT code", "energy_above_hull_meV_per_atom": 130, "magnetic_order": "none"}, "notes_on_the_results": {"notes": ["Within 1.5 eV of the Fermi level the density of states, per eV and atom and averaged over about 0.1 eV, is highest (0.61) at −1.40 eV. Within 1.5 eV of the Fermi level it is lowest (0.11) at −0.60 eV.", "The remaining notes are on the crystal's structure and ground state.", "Another structure of this formula, one from the Materials Project in space group C2/m, lies 81 meV per atom below the crystal."]}, "run_times": {"this_property": ["Our DFT code, r²SCAN single point with density of states, 2 runs (8 atoms, 400 k-points, 2,268-point k-mesh for the density of states): 28 to 29 s each on 16 vCPUs (Intel Xeon).", "Of these, the runs added for the analysis of the shells (methods run: r²SCAN) used 7.5 vCPU-minutes.", "Of these, the runs added for the analysis of the Fermi level (methods run: r²SCAN) used 7.7 vCPU-minutes.", "A calculation may also rest on runs that weren't added for it."]}}